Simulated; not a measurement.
{"formula": "La6Sn2SbSe3", "space_group": "C2/m", "property": "Bader charges", "method": {"name": "r²SCAN+rVV10, with Bader's analysis of the density", "program": "our DFT code", "known_error": "In our tests on over 100 crystals, our DFT code's and VASP's mean charges of an element differed by 0.01 e in the median, and by about 0.3 e at most, in perchlorates, where our DFT code's match a calculation with all the electrons."}, "notes": ["A Bader charge is not an oxidation state: in a salt it's usually smaller, and in an alloy it also counts how the atoms share the space.", "Our own script averages the atoms' charges, and gives any maximum of the density on a bond between two like atoms of a non-metal or metalloid to those atoms.", "Electrons between the atoms, as in an electride, count as an atom's unless the density has a maximum there.", "The values leave out spin–orbit coupling."], "values": {"mean_charges_e": {"La": 1.56, "Sn": -1.74, "Sb": -1.64, "Se": -1.42}, "mean_basin_volumes_Å3": {"La": 24.4, "Sn": 43.2, "Sb": 42.9, "Se": 35.4}}, "structure": {"cell": {"a": 19.483, "b": 4.5, "c": 8.933, "beta": 102.53}, "sites": [["La", "4i", 0.1656, 0, 0.5863], ["La", "4i", 0.1687, 0, 0.0814], ["La", "4i", 0.4997, 0, 0.255], ["Sn", "4i", 0.3338, 0, 0.668], ["Sb", "2a", 0, 0, 0], ["Se", "2c", 0, 0, 0.5], ["Se", "4i", 0.3343, 0, 0.1664]], "relaxed_in": "r²SCAN+rVV10", "starting_structure": "a calculated one from the Alexandria database"}, "ground_state": {"method": "r²SCAN+rVV10", "program": "our DFT code", "energy_above_hull_meV_per_atom": 22, "magnetic_order": "none"}, "run_times": {"this_property": ["Our DFT code, r²SCAN+rVV10 single point with Bader charges (12 atoms, 270 k-points): 33 s on 16 vCPUs (AMD EPYC)."]}}